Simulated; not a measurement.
{"step": "TiI* + H* → Ti* + HI*", "face": "Al₃Ti(110)", "about": "Part of a network of reactions for the thermal atomic layer deposition of Al3Ti on itself. The slab was cut from the crystal at rev-vdW-DF2's lattice (a = 3.833, c = 8.610 Å), and is 8.1 Å thick, with its lowest 57% of atoms held and Al outermost. In rev-vdW-DF2 it had the lowest surface energy of 23 endings of 9 low-index faces that aren't polar, each in its smallest cell, at chemical potentials midway between those of the film's equilibria with its two neighbouring solids. In rev-vdW-DF2's tests of this slab with Cl, CO and an adatom, a finer k-mesh than the energies' moved an energy of adsorption by up to 0.03 eV (1.9%), a wider cell (where the site was the same) by 0.007 eV (0.5%), and more held layers by 0.07 eV (4.5%), where the percentages are of those energies' mean size.", "method": "Plane-wave PAW DFT in our DFT code. rev-vdW-DF2 made the structures and vibrations, from starts that learned potentials proposed, and r²SCAN+rVV10, optB88-vdW and RPBE are single points on those structures. optB88-vdW is close kin to rev-vdW-DF2, so their agreement shows little, and RPBE has no dispersion, so it binds large fragments too weakly. A star marks what is adsorbed. Each fragment is alone in its cell on a clean face, where a film that grows is crowded and rough. Energies are electronic, with no zero-point energy unless they say so. The slab is Al66Ti18, with its lowest 48 atoms held, in a cell of 1.40 nm² by 25 Å, with a dipole correction. Its k-mesh is 2×2 shifted for structures and 3×3 shifted for energies, which are extrapolated from a Gaussian smearing of 0.2 eV. Each energy had a search for lower electronic states. rev-vdW-DF2's also tested for a magnet, and the other methods have spin only where it found one. Wavenumbers are with the slab held still, so by the reduced mass the stretch of a bond to one of its atoms is too low, by up to about half where that atom is much the lighter. Reactants and products are each at their lowest found, and apart, from runs that aren't among those timed here. Atoms count as bonded within 1.22 times the sum of their covalent radii plus 0.1 Å, and hollows of different stacking aren't told apart.", "search": "The learned potential PET-MAD began 36 scans and 80 guesses with the bonds half made, and refined the lowest, which it also tried at 24 other places. Another learned potential climbed from 32 copies of the lowest tops. DFT tried 3 of the lowest paths, and a lower one may exist. Moves between sites and conformers are taken to be faster than the step. One calculator jumped between all these structures, which is the likely cause of any warning on its trajectory's energy.", "known_errors": ["Against 15 barriers of small molecules on Ru, Rh, Ir and NiAl, derived from measurements (three are those of functionals that match molecular beams, one of them RPBE), the mean absolute error was 0.41 eV (46% of the mean size) in rev-vdW-DF2, 0.50 (55%) in r²SCAN+rVV10, 0.35 (39%) in optB88-vdW and 0.16 (18%) in RPBE. On average rev-vdW-DF2 put the 7 from the gas 0.56 eV (77%) too low, the 5 splittings on the surface 0.29 eV (31%) too low and the 3 recombinations 0.28 eV (22%) too high. In rev-vdW-DF2, 29 differences between them of over 0.2 eV (0.87 on average) were 58% off, and 86% had the right sign. So rev-vdW-DF2 missed our pass mark (0.2 eV and 25%, with differences under 50% off and 85% right in sign). RPBE met it. Trends between faces are barely tested. No measured case had a halogen, a precursor or a large ligand, or was on Mo or a silicide.", "In all 26 whole reactions that were checked against tabulated enthalpies (of metal halides, carbonyls and RuO₄), all four methods put the way from the gaseous precursor to the film too far uphill, by a mean 1.6 to 1.9 eV a molecule (47% to 57% of the mean size). Their spread doesn't show this error, and how it's shared among the steps is unknown.", "A random 162 steps were searched again on PET-MAD alone, about three times as hard and from another seed. In rev-vdW-DF2 its top was over 0.1 eV lower (about 14% of a typical barrier) in 24, and that much higher in 11. Only 10 of the lower ones were converged saddles that lead to the products, and those were at most 0.5 eV lower.", "As a test of the program alone, VASP made r²SCAN+rVV10 single points on the same structures for 1099 steps of smaller fragments without spin. Its barriers differed from our DFT code's by a mean 0.004 eV (0.6% of their mean size), and by at most 0.03."], "outcome": "The top is a saddle that was converged on DFT's forces, with a negative curvature along its mode. DFT relaxations from its two sides gave the structures before and after it. Those could stop at 0.05 eV/Å, so either may be a shelf and no true minimum.", "top_above_the_reactants_eV": {"rev-vdW-DF2": 2.2, "r²SCAN+rVV10": 2.39, "optB88-vdW": 2.22, "RPBE": 2.13, "range": "0.26 eV, 12% of their mean size (0.19 eV without RPBE)"}, "reaction_energy_eV": {"rev-vdW-DF2": 2.19, "r²SCAN+rVV10": 2.42, "optB88-vdW": 2.21, "RPBE": 2.17, "range": "0.25 eV, 11% of their mean size (0.23 eV without RPBE)", "signs": "agree"}, "rates": {"about": "By transition-state theory, at kT/h over the highest in free energy of the top and the two sides, with no tunnelling, diffusion or count of equivalent paths. Where two fragments meet, a constant is per site, and is to be multiplied by both coverages. The adsorbate's atoms vibrate harmonically on a rigid slab, with imaginary modes and those under 50 cm⁻¹ raised to that, which understates the entropy of what is loosely bound.", "°C": [200, 300, 400], "forward": {"rev-vdW-DF2_zero_point_change_to_the_top_eV": -0.06, "rev-vdW-DF2_prefactor_over_the_top_at_300_°C_per_s": "1.3e+13", "log10_rate_constant_per_s": {"rev-vdW-DF2": [-9.7, -5.7, -2.8], "r²SCAN+rVV10": [-11.8, -7.4, -4.3], "optB88-vdW": [-9.9, -5.8, -3.0], "RPBE": [-9.0, -5.1, -2.3], "range": [2.8, 2.3, 2.0], "range_without_RPBE": [2.1, 1.7, 1.5]}}, "backward": {"rev-vdW-DF2_zero_point_change_to_the_top_eV": -0.03, "rev-vdW-DF2_prefactor_over_the_top_at_300_°C_per_s": "1.1e+12", "log10_rate_constant_per_s": {"rev-vdW-DF2": [12.3, 12.3, 12.2], "r²SCAN+rVV10": [12.7, 12.6, 12.5], "optB88-vdW": [12.3, 12.3, 12.2], "RPBE": [12.9, 12.7, 12.6], "range": [0.6, 0.4, 0.4], "range_without_RPBE": [0.4, 0.3, 0.3]}}}, "in_rev-vdW-DF2": {"apart": {"TiI*": "Ti to 5 Al", "H*": "H to 2 Al and 1 Ti", "Ti*": "Ti to 4 Al and 1 Ti", "HI*": "no bond to the slab"}, "along_the_path": {"before": {"eV_against_the_top_on_the_structures_mesh": -2.38, "parting_Ti1–I2_Å": 2.76, "forming_I2–H3_Å": 3.33, "bonded": "Ti to 4 Al and 1 Ti; I to 1 Al; H to 1 Al"}, "top": {"eV_against_the_top_on_the_structures_mesh": 0.0, "parting_Ti1–I2_Å": 4.7, "forming_I2–H3_Å": 1.71, "bonded": "Ti to 4 Al and 1 Ti"}, "after": {"eV_against_the_top_on_the_structures_mesh": -0.02, "parting_Ti1–I2_Å": 5.64, "forming_I2–H3_Å": 1.69, "bonded": "Ti to 4 Al and 1 Ti"}}, "at_the_top": {"bonds_to_the_slab_Å": {"Ti1–Ti(s)": [2.42], "Ti1–Al(s)": [2.77, 2.78, 2.79, 2.8]}, "own_bonds_Å": {"I2–H3": 1.71}, "bader_charge_e": 0.35, "bader_charges_e": {"Ti1": 0.56, "I2": -0.11, "H3": -0.1}, "work_function_eV": {"clean": 4.3, "with_it": 4.34}, "d_band_centre_of_the_bonded_atoms_when_clean_eV": 1.23, "moment_of_the_cell_μB": 1.39, "largest_move_of_a_slab_atom_Å": 0.11, "wavenumbers_cm-1": "13i 5 26 106 172 184 246 259 1469", "structure_Å": "Ti1 0.00 0.00 1.03; I2 2.46 3.05 3.62; H3 2.58 3.01 1.92; Ti(s) 0.03 0.00 -1.39; Al(s) -1.34 -2.23 0.06; Al(s) 1.37 2.21 0.00; Al(s) 1.39 -2.22 0.07; Al(s) -1.34 2.23 0.06"}}, "notes": ["In RPBE the top lies below the reactants or the products, so the barrier is only the rise to the higher of those."], "notes_on_the_results": {"doubts": ["The minimum just before the top, with the reactants side by side, lies 0.20 eV below them apart, so the barrier from there is that much higher."]}, "run_times": ["a search for a fragment's poses with the learned potential PET-MAD (86 atoms): 117 s on 16 vCPUs (AMD EPYC).", "a search for a step's saddles with the learned potential PET-MAD (87 atoms): 3,143 s on 16 vCPUs (Intel Xeon).", "rev-vdW-DF2 search for a saddle and its ends in our DFT code, with the learned potential PET-MAD choosing the steps, 2 runs (87 atoms): 734 to 1,011 s each on 16 vCPUs (AMD EPYC, Intel Xeon).", "rev-vdW-DF2 relaxation of a slab in our DFT code (84 atoms): 22 s on 16 vCPUs (AMD EPYC).", "rev-vdW-DF2 single point on a slab in our DFT code, with a search for lower electronic states, 3 runs (84 to 87 atoms): 16 to 228 s each on 16 vCPUs (AMD EPYC).", "r²SCAN+rVV10 single point on a slab in our DFT code, with a search for lower electronic states, 2 runs (84 to 87 atoms): 87 to 1,855 s each on 16 vCPUs (AMD EPYC, Intel Xeon).", "optB88-vdW single point on a slab in our DFT code, with a search for lower electronic states, 2 runs (84 to 87 atoms): 23 to 288 s each on 16 vCPUs (AMD EPYC, Intel Xeon).", "RPBE single point on a slab in our DFT code, with a search for lower electronic states, 2 runs (84 to 87 atoms): 21 to 220 s each on 16 vCPUs (AMD EPYC, Intel Xeon).", "searches for saddles and their ends with a learned potential, and not DFT (87 atoms): 6 s on one shared H100.", "rev-vdW-DF2 force constants of an adsorbate by finite differences in our DFT code (87 atoms): 292 s on 16 vCPUs (AMD EPYC)."]}